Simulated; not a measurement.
{"formula": "MnGa2TeSe3", "space_group": "P1", "property": "Bader charges", "method": {"name": "r²SCAN+rVV10, with Bader's analysis of the density", "program": "our DFT code", "known_error": "In our tests on over 100 crystals, our DFT code's and VASP's mean charges of an element differed by 0.01 e in the median, and by about 0.3 e at most, in perchlorates, where our DFT code's match a calculation with all the electrons."}, "notes": ["A Bader charge is not an oxidation state: in a salt it's usually smaller, and in an alloy it also counts how the atoms share the space.", "Our own script averages the atoms' charges, and gives any maximum of the density on a bond between two like atoms of a non-metal or metalloid to those atoms.", "The values leave out spin–orbit coupling.", "The remaining notes are on the crystal's structure and ground state.", "Without a U, the gap in r²SCAN+rVV10 of a compound with moments on an open d shell can be several times too narrow.", "r²SCAN+rVV10 can choose the wrong magnetic order, or give one to a crystal that really has none."], "structure": {"cell": {"a": 5.723, "b": 5.824, "c": 6.787, "alpha": 113.96, "beta": 114.34, "gamma": 90.85}, "sites": [["Mn", "1a", 0, 0, 0], ["Ga", "1a", 0.5281, 0.4875, 0.012], ["Ga", "1a", 0.7842, 0.2587, 0.5209], ["Te", "1a", 0.3974, 0.8602, 0.2925], ["Se", "1a", 0.156, 0.1219, 0.7491], ["Se", "1a", 0.626, 0.6048, 0.7459], ["Se", "1a", 0.9085, 0.3944, 0.2776]], "relaxed_in": "r²SCAN+rVV10", "starting_structure": "a calculated one from the Open Quantum Materials Database"}, "values": {"mean_charges_e": {"Mn": 1.08, "Ga": 0.98, "Te": -0.55, "Se": -0.83}, "mean_basin_volumes_Å3": {"Mn": 15.8, "Ga": 15.4, "Te": 38.9, "Se": 32.8}}, "ground_state": {"method": "r²SCAN+rVV10", "program": "our DFT code", "energy_above_hull_meV_per_atom": 15, "magnetic_order": "antiferromagnetic"}, "run_times": {"this_property": ["Our DFT code, r²SCAN+rVV10 single point with Bader charges (14 atoms, 120 k-points, spin-polarised): 2.0 min on 16 vCPUs (AMD EPYC)."]}}